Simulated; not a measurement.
{"subject": "A step of wet etching: the Si–Si bond of SiH–Si at a corner of a ten-atom cage cut from silicon and capped with H, as on a (111) face, attacked in water by H₃O⁺ (hydrolysis), with 3 further water molecules", "context": "The cluster is a free molecule that stands for one site of silicon, with no lattice to hold it. The etchant is met in acid baths. Clusters and etchants are crossed systematically, so this needn't be a workable etch, and one step's rate isn't a film's etch rate.", "cluster_smiles": "[SiH2]1[SiH]2[SiH2][SiH]3[SiH2][SiH]1[SiH2][SiH:1]([SiH2]2)[SiH2:2]3", "etchant_smiles": "[OH3+:3]", "numbered_atoms": "1 is the centre, 2 leaves it, and 3 or an atom like it attacks. Protons on N, O, S and halogens are free to move, so the names are of the starting forms.", "total_charge": 1, "method": {"search": "A learned potential (OrbMol-v2), with a correction for the solvent that we fitted to DFT, searched at random for the complexes, intermediates and saddles, with protons passing directly or by way of the other molecules. It kept only paths on which the named etchant breaks the named bond, though a water may bind the centre too, and which leave the cluster's other bonds whole. So an attack by another of the molecules, on another bond or on a capping group may be faster. Most of that search ran on a quicker network that we taught to copy the potential, which then refined the lowest. All structures are closed shells, so no path by way of radicals, or of the solid's own electrons and holes, was searched.", "structures_and_vibrations": "B3LYP-D4 in PySCF, in a C-PCM continuum of water with SMD's radii (but at least 2 Å for metals), then converged the lowest candidates, followed each saddle downhill to both its ends by relaxations in short steps, and gave the vibrations, by differences of its forces. Its basis is def2-SVP on H to F, and def2-TZVP on heavier atoms without the main groups' f functions, with diffuse functions on N, chalcogens and halogens. Every structure, vibration and energy here is from DFT or beyond. ", "energies": "Final energies are single points by PySCF, in the def2-TZVPD basis with density fitting, in SMD's continuum of water at 25 °C, with SMD18's radii for Br and I and at least 2 Å for each metal. Elements past Kr have def2's scalar-relativistic core potentials, and there is no other relativity, no spin–orbit coupling and no counterpoise correction. The second continuum is C-PCM, with 1.2 times the van der Waals radii (1.32 Å for H, and at least 2.4 Å for metals) and no surface tensions. The values in a vacuum are on the same structures. There most ions with two or more negative charges don't bind their last electrons, which only the basis holds in. CCSD(T) is a composite estimate of its basis limit in a vacuum, with ωB97M-V's solvation energy added: Hartree–Fock in quadruple zeta, MP2's correlation extrapolated from triple and quadruple zeta (both by PySCF), and Psi4's DLPNO-CCSD(T) less its local MP2 in triple zeta, with its normal cut-offs, but for a tight one on pairs and looser ones on triples. The bases are jun-cc-pV(n+d)Z for H, B to F and Al to Cl, cc-pwCVnZ for the d block, and aug-cc-pwCVnZ less its highest diffuse shell for the heavier p block, with core potentials from Cu on. The d block's outer cores and the heavier p block's d shells are correlated, and other cores are frozen. On 14 small reactions of ours, the local approximation was 0.014 eV (0.6% of their mean size) from canonical CCSD(T) on average, and at most 0.04 eV (3%), and bound every complex a little too weakly.", "charges_and_bond_orders": "Charges, Wiberg's bond orders (both in intrinsic atomic orbitals) and frontier levels are ωB97M-V's in SMD. Atoms are numbered by their lines in that point's own structure, and angles are in degrees.", "free_energies": "A free energy adds to each method's energy the zero-point and thermal terms of a rigid rotor and harmonic oscillator, with Grimme's free-rotor entropy for soft modes, at 1 mol/L. Each state is the lowest arrangement that was found for it, with no symmetry number or entropy of conformers, so values are for one bond. Changes of conformer and of hydrogen bonds, the moves of protons away from an intermediate's centre or within the reactants' and products' complexes, and a metal's uptake of water are all taken to be fast.", "barriers_and_rates": "The barrier is the largest rise in free energy along the path, from the separate reactants, their complex, or any intermediate that is reached before that rise's top. B3LYP-D4, with estimated thermal terms, judges which minima off the path are so reached. But where such a minimum seemed deep enough to raise the barrier, and its way in lay within about 30 kJ/mol of that top, ωB97M-V at 25 °C settles it for all methods. Every method's barrier is along the path that is lowest by ωB97M-V, which needn't be its own lowest. Rates are Eyring's, with no tunnelling or recrossing. The continuum is that of pure water at 25 °C at every temperature, which is a rough stand-in for a hot or concentrated bath, and its own entropy is counted in the energy. Bringing molecules together costs a gas's entropy here, so a barrier from the separate reactants probably grows too fast with temperature, by roughly 15 kJ/mol in 100 K, and these rates give no reliable activation energy."}, "known_errors": "These calculations missed their check against measurements, in every method. On 31 measured rates of molecules in water, ωB97M-V's barriers are 13 kJ/mol (17%) off on average, which is over a hundredfold in rate. It orders 49 of 53 clearly different pairs of molecules' rates rightly, but its differences are about as far off as the measured ones are large. Against 19 etch rates of Si, Ge and their compounds, each taken as one site's barrier, it's 27 kJ/mol (30%) off, and orders only 16 of 21 clear pairs rightly, so it doesn't predict selectivities. Its 22 activation energies are 30 kJ/mol (51%) too low on average. No molecule tested an oxidation, fluoride's attack on Si, or any bond of Si or Ge but Si–O, and nothing tested HfO₂, ZrO₂, a low-k film or any III–V compound but AlN. For Si–Si and Si–H bonds, ωB97M-V's barriers are 4 kJ/mol (5%) off on average against five etch rates of silicon, in baths with no oxidant. H₃O⁺ has to stay beside the bond, and one of its own few waters attacks, so its barrier is probably higher than in a bath. Water's own path also runs in such a bath, so a barrier above water's doesn't mean that this etchant slows the step. In our own tests, three new searches in place of the one, with an earlier and less thorough way of following them up, moved 102 barriers by 4 kJ/mol (6%) on average, 13 of them by over 10, and by at most 26. Converging and vibrating the structures again in a triple-zeta basis on every atom moved 21 smaller cases' barriers by 1.2 kJ/mol (1.4%) on average, and by at most 4. The forces leave out the grid's response. Adding it, on a finer grid, moved 34 structures' free energies by 0.3 kJ/mol on average (0.4% of a typical barrier), and by at most 3.", "separate_reactants": {"about": "The zero of every level is the cluster alone at 1 mol/L, and the etchant together with its waters at 1 mol/L, each in the continuum.", "cluster": {"centre": "Si8", "centre's_charge": 0.03, "centre's_neighbours": [{"atoms": "Si8–Si10", "group": "SiH₂(Si), which leaves", "length_ang": 2.347, "bond_order": 0.99, "charge": 0.24}, {"atoms": "Si8–Si7", "group": "SiH₂(Si)", "length_ang": 2.347, "bond_order": 0.99, "charge": 0.24, "angle_from_the_leaving_atom": 109}, {"atoms": "Si8–Si9", "group": "SiH₂(Si)", "length_ang": 2.347, "bond_order": 0.99, "charge": 0.24, "angle_from_the_leaving_atom": 109}, {"atoms": "Si8–H22", "group": "H", "length_ang": 1.492, "bond_order": 0.96, "charge": -0.08, "angle_from_the_leaving_atom": 110}], "highest_filled_eV": -9.508, "lowest_empty_eV": 0.382}, "etchant_with_its_waters": {"molecules": "H₃O⁺ + 3 H₂O", "highest_filled_eV": -12.24, "imaginary_modes_counted_as_real_per_cm": ["30i"]}}, "mechanism": "direct: no adduct of the new group was found to lie on the path", "lowest_path_found": [{"point": "the reactants' complex", "molecules": "Si₁₀H₁₆ + H₃O⁺ + 3 H₂O", "free_energy_at_25_C_kJ_per_mol": {"ωB97M-V": 33.8, "PBE0-D3(BJ)": 33.5, "r²SCAN-D4": 36.3, "LC-ωPBE-D3(BJ)": 30.6, "ωB97M-V in C-PCM": 43.6}, "energy_without_thermal_terms_by_ωB97M-V_kJ_per_mol": -26.6, "centre": "Si8", "centre's_charge": 0.03, "centre's_neighbours": [{"atoms": "Si8–Si10", "group": "SiH₂(Si), which leaves", "length_ang": 2.35, "bond_order": 0.99, "charge": 0.24}, {"atoms": "Si8–Si7", "group": "SiH₂(Si)", "length_ang": 2.349, "bond_order": 0.99, "charge": 0.24, "angle_from_the_leaving_atom": 109}, {"atoms": "Si8–Si9", "group": "SiH₂(Si)", "length_ang": 2.35, "bond_order": 0.99, "charge": 0.24, "angle_from_the_leaving_atom": 110}, {"atoms": "Si8–H26", "group": "H", "length_ang": 1.493, "bond_order": 0.96, "charge": -0.08, "angle_from_the_leaving_atom": 110}]}, {"point": "saddle 1", "what": "Between the two ends of its descents, Si8–O11 forms, Si8–Si10 breaks and H38 moves from O14 to Si10.", "unstable_mode_per_cm": "735i", "that_mode_mostly_changes": ["Si10–H38", "O14–H38"], "free_energy_at_25_C_kJ_per_mol": {"ωB97M-V": 194.2, "PBE0-D3(BJ)": 195.3, "r²SCAN-D4": 190.9, "LC-ωPBE-D3(BJ)": 205.1, "ωB97M-V in C-PCM": 204.3}, "energy_without_thermal_terms_by_ωB97M-V_kJ_per_mol": 147.5, "centre": "Si8", "centre's_charge": 0.55, "centre's_neighbours": [{"atoms": "Si8–Si10", "group": "SiH₂(Si), which leaves", "length_ang": 3.348, "bond_order": 0.14, "charge": -0.17}, {"atoms": "Si8–Si7", "group": "SiH₂(Si)", "length_ang": 2.365, "bond_order": 0.97, "charge": 0.23, "angle_from_the_leaving_atom": 82}, {"atoms": "Si8–Si9", "group": "SiH₂(Si)", "length_ang": 2.359, "bond_order": 0.98, "charge": 0.22, "angle_from_the_leaving_atom": 86}, {"atoms": "Si8–O11", "group": "OH₂", "length_ang": 1.822, "bond_order": 0.52, "charge": -0.69, "hydrogen_bonds_accepted": 0, "angle_from_the_leaving_atom": 172}, {"atoms": "Si8–H26", "group": "H", "length_ang": 1.474, "bond_order": 0.94, "charge": -0.1, "angle_from_the_leaving_atom": 76}], "other_changing_bonds": [{"atoms": "Si10–H38", "length_ang": 1.955, "bond_order": 0.39}, {"atoms": "O14–H38", "length_ang": 1.155, "bond_order": 0.49}], "other_imaginary_modes_counted_as_real_per_cm": ["39i"]}, {"point": "the products' complex", "molecules": "Si₁₀H₁₈O + H₃O⁺ + 2 H₂O", "energy_without_thermal_terms_by_ωB97M-V_kJ_per_mol": -51.5, "centre": "Si8", "centre's_charge": 0.67, "centre's_neighbours": [{"atoms": "Si8–Si10", "group": "SiH₃(Si), which leaves", "length_ang": 4.138, "bond_order": 0, "charge": 0.43}, {"atoms": "Si8–Si7", "group": "SiH₂(Si)", "length_ang": 2.364, "bond_order": 0.96, "charge": 0.18}, {"atoms": "Si8–Si9", "group": "SiH₂(Si)", "length_ang": 2.36, "bond_order": 0.97, "charge": 0.2}, {"atoms": "Si8–O14", "group": "OH", "length_ang": 1.701, "bond_order": 0.69, "charge": -0.84, "hydrogen_bonds_accepted": 1}, {"atoms": "Si8–H26", "group": "H", "length_ang": 1.489, "bond_order": 0.93, "charge": -0.13}]}], "barrier": {"range_over_the_methods_kJ_per_mol": 14.2, "that_range_as_percent_of_ωB97M-V's_barrier": 7, "by_ωB97M-V_it_runs": "from the separate reactants to saddle 1", "its_parts_by_ωB97M-V_kJ_per_mol": {"energy_in_a_vacuum": 166.7, "the_continuum": -19.2, "zero_point_energy": -8.4, "thermal_enthalpy": -0.3, "minus_T_times_entropy": 55.4}, "the_same_rise_by_the_structures'_B3LYP-D4_kJ_per_mol": 211.2}, "rates": [{"celsius": 25, "barrier_by_ωB97M-V_kJ_per_mol": 194.2, "log10_of_the_rate_per_second_with_1_mol_per_L_of_etchant": {"ωB97M-V": -21.2, "PBE0-D3(BJ)": -21.4, "r²SCAN-D4": -20.6, "LC-ωPBE-D3(BJ)": -23.1, "ωB97M-V in C-PCM": -23.0}, "log10_of_the_dilute_rate_constant_from_the_separate_reactants_by_ωB97M-V_L_per_mol_s": -21.2}, {"celsius": 80, "barrier_by_ωB97M-V_kJ_per_mol": 204.7, "log10_of_the_rate_per_second_with_1_mol_per_L_of_etchant": {"ωB97M-V": -17.4, "PBE0-D3(BJ)": -17.6, "r²SCAN-D4": -16.9, "LC-ωPBE-D3(BJ)": -19.0, "ωB97M-V in C-PCM": -18.9}}, {"celsius": 160, "barrier_by_ωB97M-V_kJ_per_mol": 219.8, "log10_of_the_rate_per_second_with_1_mol_per_L_of_etchant": {"ωB97M-V": -13.5, "PBE0-D3(BJ)": -13.7, "r²SCAN-D4": -13.1, "LC-ωPBE-D3(BJ)": -14.9, "ωB97M-V in C-PCM": -14.8}}], "another_path": {"mechanism": "dissociative: the bond breaks before the new group binds", "points": ["the reactants' complex", {"point": "saddle 2", "what": "Between the two ends of its descents, Si8–Si10 breaks and H39 moves from O14 to Si10.", "unstable_mode_per_cm": "1116i", "that_mode_mostly_changes": ["O14–H39", "Si10–H39"], "free_energy_at_25_C_kJ_per_mol": {"ωB97M-V": 215.0, "PBE0-D3(BJ)": 209.8, "r²SCAN-D4": 203.9, "LC-ωPBE-D3(BJ)": 220.4, "ωB97M-V in C-PCM": 212.5}, "energy_without_thermal_terms_by_ωB97M-V_kJ_per_mol": 164.0, "centre": "Si8", "centre's_charge": 0.18, "centre's_neighbours": [{"atoms": "Si8–Si10", "group": "SiH₂(Si), which leaves", "length_ang": 2.597, "bond_order": 0.47, "charge": 0.41}, {"atoms": "Si8–Si7", "group": "SiH₂(Si)", "length_ang": 2.366, "bond_order": 0.94, "charge": 0.26, "angle_from_the_leaving_atom": 93}, {"atoms": "Si8–Si9", "group": "SiH₂(Si)", "length_ang": 2.348, "bond_order": 0.98, "charge": 0.27, "angle_from_the_leaving_atom": 119}, {"atoms": "Si8–H26", "group": "H", "length_ang": 1.484, "bond_order": 0.96, "charge": -0.06, "angle_from_the_leaving_atom": 109}, {"atoms": "Si8–H39", "group": "H", "length_ang": 1.757, "bond_order": 0.4, "charge": 0.14, "angle_from_the_leaving_atom": 44}], "other_changing_bonds": [{"atoms": "Si10–H39", "length_ang": 1.795, "bond_order": 0.37}, {"atoms": "O14–H39", "length_ang": 1.525, "bond_order": 0.17}]}, {"point": "intermediate 1", "what": "an intermediate with the bond broken and nothing in its place", "molecules": "Si₁₀H₁₇⁺ + 4 H₂O", "free_energy_at_25_C_kJ_per_mol": {"ωB97M-V": 172.9, "PBE0-D3(BJ)": 190.6, "r²SCAN-D4": 186.5, "LC-ωPBE-D3(BJ)": 192.1, "ωB97M-V in C-PCM": 172.4}, "energy_without_thermal_terms_by_ωB97M-V_kJ_per_mol": 124.8, "centre": "Si8", "centre's_charge": 0.4, "centre's_neighbours": [{"atoms": "Si8–Si10", "group": "SiH₃(Si), which leaves", "length_ang": 3.019, "bond_order": 0.17, "charge": 0.59}, {"atoms": "Si8–Si7", "group": "SiH₂(Si)", "length_ang": 2.349, "bond_order": 0.98, "charge": 0.28, "angle_from_the_leaving_atom": 113}, {"atoms": "Si8–Si9", "group": "SiH₂(Si)", "length_ang": 2.356, "bond_order": 0.98, "charge": 0.23, "angle_from_the_leaving_atom": 91}, {"atoms": "Si8–H26", "group": "H", "length_ang": 1.477, "bond_order": 0.96, "charge": -0.05, "angle_from_the_leaving_atom": 99}]}, {"point": "held point 1", "what": "No lower saddle was found for this part, in which Si8–O14 forms, H37 moves from O13 to O11 and H39 moves from O14 to O13. In its place this is the structure relaxed with Si8–O14 held apart, from which DFT falls to the bonded side when it's let go.", "force_left_on_that_bond_eV_per_ang": 0.1, "free_energy_at_25_C_kJ_per_mol": {"ωB97M-V": 168.7, "PBE0-D3(BJ)": 185.4, "r²SCAN-D4": 182.2, "LC-ωPBE-D3(BJ)": 184.6, "ωB97M-V in C-PCM": 172.0}, "energy_without_thermal_terms_by_ωB97M-V_kJ_per_mol": 124.5, "note": "By ωB97M-V, with the thermal terms, it lies under a neighbouring minimum, and so is no barrier from that side.", "centre": "Si8", "centre's_charge": 0.37, "centre's_neighbours": [{"atoms": "Si8–Si10", "group": "SiH₃(Si), which leaves", "length_ang": 3.038, "bond_order": 0.17, "charge": 0.59}, {"atoms": "Si8–Si7", "group": "SiH₂(Si)", "length_ang": 2.352, "bond_order": 0.98, "charge": 0.27, "angle_from_the_leaving_atom": 110}, {"atoms": "Si8–Si9", "group": "SiH₂(Si)", "length_ang": 2.353, "bond_order": 0.98, "charge": 0.25, "angle_from_the_leaving_atom": 92}, {"atoms": "Si8–O14", "group": "OH₂", "length_ang": 3.567, "bond_order": 0, "charge": -0.84, "hydrogen_bonds_accepted": 0, "angle_from_the_leaving_atom": 157}, {"atoms": "Si8–H26", "group": "H", "length_ang": 1.476, "bond_order": 0.96, "charge": -0.04, "angle_from_the_leaving_atom": 94}]}, "the products' complex"], "barrier_at_25_C_kJ_per_mol": {"ωB97M-V": 215.0, "PBE0-D3(BJ)": 209.8, "r²SCAN-D4": 203.9, "LC-ωPBE-D3(BJ)": 220.4, "ωB97M-V in C-PCM": 212.5}}, "net_reaction": {"about": "That bond's reaction with the neutral reagent, between separate molecules in the continuum with no explicit water, each at 1 mol/L but for water, which is pure. Against eight measured equilibria, ωB97M-V's net reactions are 28 kJ/mol (109%) too favourable for the four in which HF replaces a borate's OH, and 6 (47%) off on average for the rest.", "smiles": "O + [SiH2]1[SiH]2[SiH2][SiH]3[SiH2][SiH]1[SiH2][SiH]([SiH2]2)[SiH2]3 >> O[SiH]1[SiH2][SiH]2[SiH2][SiH]([SiH3])[SiH2][SiH]([SiH2]1)[SiH2]2", "free_energy_at_25_C_kJ_per_mol": {"ωB97M-V": -21.1, "PBE0-D3(BJ)": -3.4, "r²SCAN-D4": -17.6, "LC-ωPBE-D3(BJ)": -3.9, "CCSD(T)": -12.3, "ωB97M-V in C-PCM": -22.0}, "energy_without_thermal_terms_by_ωB97M-V_kJ_per_mol": -39.2}, "other_saddles_or_held_points": {"about": "These are the structures' own B3LYP-D4 energies, with no thermal terms, above the reactants' complex. None is on the paths above.", "list": [{"between": ["the reactants' complex", "an intermediate with the bond broken and a new group on the centre"], "is_a_saddle": true, "energy_kJ_per_mol": 174.1, "changing_bonds_ang": ["Si–Si 2.91", "O–H 1.23", "O–H 1.19"]}, {"between": ["the reactants' complex", "an intermediate with the bond broken and a new group on the centre"], "is_a_saddle": true, "energy_kJ_per_mol": 174.9, "changing_bonds_ang": ["Si–Si 3.79"]}, {"between": ["the products' complex", "an intermediate with the bond broken and a new group on the centre"], "is_a_saddle": true, "energy_kJ_per_mol": 183.3, "changing_bonds_ang": ["Si–H 2.42", "O–H 1.09", "O–H 1.37"]}, {"between": ["an intermediate with the bond broken and a new group on the centre", "an adduct"], "is_a_saddle": true, "energy_kJ_per_mol": 204.1, "changing_bonds_ang": ["Si–Si 2.90", "Si–H 1.54", "O–H 0.99"]}]}, "starts_in_the_search": 8996, "series": ["A bond at a corner of a ten-atom cage cut from silicon and capped with H, as on a (111) face, in which what changes is the centre's groups", "Si–Si bonds of a centre with H in cages cut from silicon, in which what changes is the site", "MH–M′ in a ten-atom cage, as on a (111) face, in which what changes is the elements", "SiH–Si at a corner of a ten-atom cage cut from silicon and capped with H, as on a (111) face with each etchant"], "structures_ang": {"the separate cluster": ["Si 2.608 -0.470 -0.555", "Si 1.339 -1.629 1.045", "Si -0.480 -2.666 -0.016", "Si -1.821 -1.046 -1.058", "Si -0.543 0.114 -2.649", "Si 1.279 1.159 -1.601", "Si 0.479 2.664 0.014", "Si -0.793 1.516 1.619", "Si 0.545 -0.113 2.651", "Si -2.605 0.468 0.556", "H 3.126 -1.426 -1.574", "H 3.776 0.179 0.103", "H 2.189 -2.660 1.708", "H -1.287 -3.418 0.986", "H 0.016 -3.638 -1.030", "H -2.979 -1.706 -1.727", "H -0.052 -0.833 -3.688", "H -1.392 1.138 -3.322", "H 2.089 1.896 -2.615", "H -0.364 3.701 -0.643", "H 1.624 3.352 0.674", "H -1.299 2.478 2.642", "H -0.253 -0.840 3.678", "H 1.694 0.539 3.339", "H -3.433 -0.253 1.562", "H -3.466 1.494 -0.097"], "the reactants' complex": ["Si -2.278 0.173 -0.112", "Si -1.296 -1.695 0.917", "Si 0.958 -1.398 1.501", "Si 2.181 -0.667 -0.364", "Si 1.280 1.227 -1.417", "Si -0.976 0.853 -1.943", "Si -1.029 -0.898 -3.509", "Si -0.110 -2.839 -2.557", "Si -1.356 -3.439 -0.658", "Si 2.115 -2.416 -1.933", "O 0.048 1.925 1.729", "O -1.309 1.119 3.762", "O -1.019 4.065 0.780", "O 2.526 2.274 2.334", "H -2.521 1.281 0.846", "H -3.606 -0.253 -0.639", "H -2.085 -2.087 2.121", "H 1.121 -0.495 2.669", "H 1.497 -2.731 1.897", "H 3.597 -0.406 0.029", "H 1.473 2.462 -0.615", "H 2.015 1.417 -2.701", "H -1.564 2.082 -2.552", "H -0.253 -0.519 -4.723", "H -2.433 -1.162 -3.931", "H -0.148 -3.950 -3.553", "H -2.764 -3.723 -1.054", "H -0.792 -4.683 -0.062", "H 2.911 -2.052 -3.139", "H 2.715 -3.648 -1.348", "H -0.353 2.787 1.357", "H -0.484 1.621 2.546", "H 1.026 2.076 1.983", "H -2.224 0.936 3.491", "H -0.967 0.263 4.069", "H -1.457 3.881 -0.068", "H -0.368 4.757 0.579", "H 2.882 1.468 2.744", "H 3.049 2.392 1.524"], "saddle 1": ["Si -2.892 -1.417 -0.398", "Si -2.011 -0.553 1.596", "Si -2.511 1.726 1.836", "Si -1.625 2.914 0.023", "Si -2.698 2.109 -1.896", "Si -2.127 -0.144 -2.214", "Si 0.182 -0.502 -2.442", "Si 1.408 -0.672 -0.427", "Si 0.320 -0.840 1.659", "Si 0.704 2.597 -0.254", "O 1.991 -2.384 -0.650", "O 3.872 -0.520 2.032", "O 0.335 -4.206 -0.964", "O 2.855 1.832 1.798", "H -4.380 -1.383 -0.350", "H -2.474 -2.840 -0.557", "H -2.564 -1.321 2.751", "H -3.989 1.899 1.939", "H -1.920 2.192 3.124", "H -2.004 4.351 0.192", "H -4.185 2.195 -1.813", "H -2.271 2.885 -3.094", "H -2.748 -0.657 -3.472", "H 0.351 -1.848 -3.062", "H 0.832 0.486 -3.339", "H 2.733 -0.027 -0.458", "H 0.609 -2.229 2.120", "H 0.913 0.093 2.648", "H 1.192 4.015 -0.071", "H 0.802 2.475 -1.751", "H 4.269 -0.645 2.909", "H 2.715 -2.695 -0.076", "H 1.289 -3.178 -0.779", "H 3.286 0.901 1.872", "H 4.593 -0.680 1.402", "H 0.053 -4.238 -1.894", "H -0.475 -4.022 -0.458", "H 2.018 1.881 1.003", "H 3.552 2.450 1.513"], "the products' complex": ["Si 0.538 0.519 -2.017", "Si 0.772 -1.681 -1.244", "Si -1.103 -2.916 -1.934", "Si -3.095 -1.984 -1.111", "Si -3.249 0.270 -1.752", "Si -1.367 1.490 -1.054", "Si -1.269 1.565 1.297", "Si 0.195 0.029 2.340", "Si 1.028 -1.794 1.094", "Si -3.136 -2.158 1.225", "O 1.990 3.808 -0.105", "O 3.275 1.922 1.084", "O 4.295 0.140 -0.462", "O 1.601 0.884 2.769", "H 0.370 0.495 -3.497", "H 1.755 1.317 -1.710", "H 1.987 -2.297 -1.854", "H -1.151 -2.928 -3.423", "H -0.977 -4.325 -1.468", "H -4.260 -2.739 -1.658", "H -3.354 0.343 -3.236", "H -4.483 0.873 -1.175", "H -1.512 2.891 -1.548", "H -0.778 2.917 1.696", "H -2.644 1.406 1.846", "H -0.420 -0.459 3.604", "H 0.393 -3.043 1.597", "H 2.485 -1.869 1.401", "H -3.012 -3.568 1.674", "H -4.370 -1.565 1.802", "H 1.152 3.991 0.352", "H 1.734 3.587 -1.015", "H 2.756 2.641 0.569", "H 3.637 1.211 0.441", "H 2.630 1.482 1.732", "H 4.116 -0.758 -0.138", "H 3.935 0.156 -1.364", "H -1.977 -1.407 1.776", "H 1.517 1.555 3.468"], "saddle 2": ["Si -3.136 2.114 -0.853", "Si -0.831 1.943 -1.268", "Si 0.401 2.693 0.582", "Si -0.292 1.605 2.544", "Si -2.587 1.899 2.924", "Si -3.694 0.935 1.100", "Si -2.998 -1.299 0.931", "Si -0.753 -1.563 0.231", "Si -0.353 -0.309 -1.714", "Si 0.179 -0.698 2.495", "O 2.293 -3.252 -1.741", "O 3.602 -1.228 -3.149", "O 3.577 0.289 -0.803", "O 2.231 -1.685 0.450", "H -3.885 1.559 -2.013", "H -3.519 3.541 -0.679", "H -0.468 2.751 -2.467", "H 1.857 2.472 0.370", "H 0.167 4.149 0.783", "H 0.513 2.083 3.703", "H -2.890 3.352 3.024", "H -2.970 1.229 4.194", "H -5.170 0.935 1.307", "H -3.712 -1.983 -0.183", "H -3.212 -2.056 2.190", "H -0.458 -3.013 0.122", "H -1.324 -0.846 -2.705", "H 1.027 -0.519 -2.206", "H 1.560 -0.986 2.941", "H -0.763 -1.579 3.223", "H 2.222 -2.338 -0.305", "H 2.788 -2.627 -2.319", "H 3.069 -0.872 -3.878", "H 2.857 -4.037 -1.673", "H 4.471 -1.412 -3.540", "H 3.072 1.104 -0.945", "H 3.612 -0.149 -1.685", "H 2.685 -0.882 0.068", "H 0.835 -1.323 0.945"], "intermediate 1": ["Si 1.383 1.293 3.866", "Si 2.595 -0.463 2.884", "Si 1.234 -2.369 2.776", "Si -0.624 -1.894 1.424", "Si -1.829 -0.002 2.136", "Si -0.444 1.863 2.505", "Si 0.385 2.787 0.509", "Si 1.631 1.122 -0.582", "Si 3.323 0.144 0.735", "Si 0.164 -1.511 -0.750", "O 0.067 -0.550 -4.456", "O -3.161 0.255 -2.050", "O -2.479 -1.545 -4.073", "O -0.721 1.548 -2.745", "H 0.896 0.853 5.200", "H 2.258 2.483 4.039", "H 3.814 -0.765 3.686", "H 0.750 -2.721 4.137", "H 1.972 -3.523 2.199", "H -1.526 -3.069 1.272", "H -2.486 -0.367 3.420", "H -2.878 0.312 1.129", "H -1.262 2.917 3.170", "H -0.673 3.315 -0.383", "H 1.378 3.850 0.821", "H 2.000 1.263 -2.006", "H 4.315 1.250 0.822", "H 3.914 -0.995 -0.011", "H -0.800 -1.520 -1.865", "H 1.488 -2.046 -1.130", "H 0.403 0.075 -0.709", "H -0.823 -0.974 -4.387", "H 0.160 -0.308 -5.389", "H -3.209 -0.090 -1.144", "H -3.990 0.743 -2.176", "H -2.779 -0.974 -3.329", "H -2.490 -2.446 -3.717", "H -0.380 0.878 -3.376", "H -1.577 1.178 -2.453"], "held point 1": ["Si -0.241 1.094 -3.500", "Si 0.300 2.890 -2.086", "Si -1.642 3.665 -1.019", "Si -2.576 1.933 0.260", "Si -2.975 -0.015 -0.999", "Si -1.092 -0.694 -2.236", "Si 0.633 -1.554 -0.889", "Si 1.346 0.185 0.525", "Si 1.908 2.225 -0.507", "Si -1.031 1.430 1.949", "O 0.622 -2.173 3.106", "O -1.929 -2.480 2.099", "O 2.711 -3.274 1.697", "O 4.385 -1.653 0.198", "H 0.970 0.647 -4.237", "H -1.266 1.545 -4.479", "H 0.905 4.004 -2.870", "H -2.638 4.079 -2.043", "H -1.337 4.817 -0.130", "H -3.801 2.367 0.986", "H -3.431 -1.103 -0.094", "H -4.067 0.312 -1.954", "H -1.521 -1.793 -3.146", "H 0.200 -2.708 -0.069", "H 1.812 -1.911 -1.718", "H 2.076 -0.111 1.773", "H 2.134 3.238 0.553", "H 3.194 1.899 -1.179", "H -0.050 2.461 2.347", "H -1.428 0.559 3.075", "H -0.141 0.358 1.162", "H 0.570 -2.576 3.985", "H -0.286 -2.266 2.731", "H -2.554 -1.750 2.231", "H -1.993 -2.687 1.154", "H 2.344 -3.995 1.164", "H 1.936 -2.891 2.178", "H 4.181 -1.845 -0.729", "H 3.771 -2.228 0.713"]}, "run_times": ["search by a learned potential (OrbMol-v2) plus a model of solvation (39 atoms): 955 s on 32 vCPUs (AMD EPYC).", "convergence of saddles, with the descents to their ends, by B3LYP-D4 in C-PCM water, in PySCF, 9 runs (39 atoms): 750 to 10,978 s each on 16 vCPUs (AMD EPYC, Intel Xeon).", "relaxation of the lowest candidates by B3LYP-D4 in C-PCM water, in PySCF, 6 runs (26 to 39 atoms): 52 to 1,272 s each on 16 vCPUs (AMD EPYC, Intel Xeon).", "vibrations by B3LYP-D4 in C-PCM water, in PySCF, 16 runs (26 to 39 atoms): 543 to 2,621 s each on 32 vCPUs (AMD EPYC, Intel Xeon).", "def2-TZVPD single points in PySCF, in four functionals in SMD water, and in ωB97M-V also in C-PCM and a vacuum, 12 runs (29 to 39 atoms): 528 to 2,907 s each on 8 vCPUs (AMD EPYC, Intel Xeon).", "search by a learned potential (OrbMol-v2) plus a model of solvation, 3 runs (13 to 29 atoms): 37 to 310 s each on 16 vCPUs (AMD EPYC).", "relaxation of the lowest candidates by B3LYP-D4 in C-PCM water, in PySCF, 2 runs (3 to 13 atoms): 17 to 107 s each on 4 vCPUs (AMD EPYC).", "vibrations by B3LYP-D4 in C-PCM water, in PySCF, 2 runs (3 to 13 atoms): 7 to 149 s each on 4 vCPUs (AMD EPYC, Intel Xeon).", "search by a learned potential (OrbMol-v2) plus a model of solvation (3 atoms): 10 s on 4 vCPUs (AMD EPYC).", "def2-TZVPD single points in PySCF, in four functionals in SMD water, and in ωB97M-V also in C-PCM and a vacuum, 3 runs (3 to 26 atoms): 18 to 874 s each on 4 vCPUs (AMD EPYC)."]}